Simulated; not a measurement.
{"material": "amorphous Al₅₄La₃₁Si₁₅ oxide", "family": "amorphous high-κ oxides", "design": {"base": "Al", "second": "La", "second_percent": 31, "third": "Si", "third_percent": 15, "fourth": null, "fourth_percent": 0, "nitrogen": 0}, "nominal_atomic_percent": {"Al": 20.97, "La": 12.04, "O": 61.17, "Si": 5.83}, "method": "One cell of this glass, which learned potentials quenched from the melt and DFT then relaxed. One cell's values scatter about the glass's. Springs kept the hot anions from pairing. So fast a quench leaves more disorder than a real glass has, and the composition may really crystallise or unmix. VASP then calculated the cells in r²SCAN+rVV10 at one k-point, without spin. A learned potential proposes how the ions follow a strain or a field, and directions in which it slides are pinned. That can leave one cell's modulus a fifth too high. The moduli are Voigt's averages, an upper bound. Neighbours are counted within 1.32 times the cation's usual distance to its three nearest anions, and their means are over the cations. The mean bond length averages each kind of bond's median. The formation energy is from the elements' crystals and molecules, with no correction. The electrons' responses are plain r²SCAN's. The spectrum is of independent electrons on a finer mesh, with the empty bands raised by HSE06's shift. Tauc's line is fitted where α is 30,000 to 200,000 per cm, and no gap is given where it ends well below the cells' lowest transitions. The index is at 633 nm, from ε∞ in a finite field, with that spectrum's dispersion.", "check_against_measurements": {"summary": "Against measurements on dense films and bulk glasses of oxides and oxynitrides, this method's mean error, and its root-mean-square error in a change, were: density 1% low and 5% (45 cases); Young's modulus 18% low and 21% (29 cases); index 1% high and 3% (34 cases); dielectric constant κ 3% low and 37% (76 cases); Tauc gap 13% low and 23% (31 cases, and 1 with no value). Over amorphous materials of all sorts, they were 1% high and 2% for 50 bond lengths, and 1% high and 13% for 53 coordination numbers. No formation energy or thermal conductivity was compared.", "properties": {"density": {"bar": "met", "least_change_taken_as_resolved": "12%"}, "Young's modulus": {"bar": "missed, with an error in a change of 21% (23% among films), against a bar of 11% and 64% for predicting no change", "least_change_taken_as_resolved": "26%"}, "refractive index": {"bar": "missed, with an error in a change of 4.1% among films, against a bar of 3.5% and 19% for predicting no change", "least_change_taken_as_resolved": "7%"}, "dielectric constant κ": {"bar": "missed, with an error in a change of 37% (45% among films), against a bar of 15% and 90% for predicting no change", "least_change_taken_as_resolved": "57%"}, "Tauc gap": {"bar": "missed, with an error in a change of 23%, against a bar of 9% and 39% for predicting no change", "least_change_taken_as_resolved": "26%"}, "mean bond length": {"bar": "missed, with an error in a change of 2.7% among films, against a bar of 2% and 22% for predicting no change", "least_change_taken_as_resolved": "4%"}, "mean coordination number": {"bar": "missed, with an error in a change of 13% (15% among films), against a bar of 10% and 69% for predicting no change", "least_change_taken_as_resolved": "17%"}}}, "atoms_in_the_cell": {"Al": 22, "La": 12, "O": 63, "Si": 6}, "density_g_per_cm3": 4.223, "youngs_modulus_gpa": 110.377, "mean_coordination": 5.425, "mean_bond_length_angstrom": 2.107, "formation_energy_ev_per_atom": -3.371, "bulk_modulus_gpa": 80.992, "shear_modulus_gpa": 43.358, "failures": [], "structure_from_the_learned_potential": {"cubic_cell_side_angstrom": 11.108, "positions_angstrom": {"Al": [[4.458, 1.726, 4.124], [4.9, 0.759, 6.48], [10.633, 6.112, 1.51], [4.877, 8.712, 6.61], [10.492, 3.693, 3.506], [6.705, 9.05, 1.423], [2.782, 5.279, 7.401], [7.337, 3.896, 8.852], [4.456, 4.866, 4.643], [0.032, 8.803, 8.71], [9.449, 2.532, 8.596], [3.051, 2.19, 0.126], [9.257, 10.066, 2.962], [5.298, 3.35, 1.791], [5.825, 1.305, 10.897], [6.802, 0.591, 2.617], [6.128, 9.514, 9.395], [5.144, 6.344, 2.181], [3.153, 7.284, 4.894], [0.307, 1.268, 1.683], [2.993, 8.093, 8.414], [6.162, 8.781, 4.131]], "La": [[1.668, 2.966, 5.623], [8.687, 7.527, 10.212], [8.93, 0.092, 10.742], [8.621, 8.923, 6.376], [10.134, 5.4, 6.967], [5.275, 6.387, 9.743], [8.047, 2.216, 5.117], [8.331, 6.482, 3.532], [8.191, 3.903, 0.831], [0.983, 9.004, 0.717], [2.291, 5.117, 1.59], [2.33, 10.321, 5.374]], "O": [[7.669, 5.386, 9.746], [10.232, 7.169, 5.108], [5.902, 1.092, 5.088], [3.42, 0.501, 3.26], [5.787, 2.052, 2.877], [10.564, 10.847, 1.752], [0.742, 0.919, 6.35], [9.152, 0.378, 6.186], [1.676, 8.781, 9.28], [0.444, 2.386, 2.995], [10.673, 9.647, 4.199], [3.011, 9.607, 1.537], [5.947, 4.66, 5.588], [10.753, 3.565, 9.099], [6.43, 9.297, 5.893], [4.092, 2.167, 9.795], [0.134, 5.174, 2.915], [6.326, 0.079, 9.753], [2.938, 8.16, 6.65], [3.866, 6.139, 3.431], [1.97, 0.902, 1.017], [8.171, 2.583, 9.807], [4.182, 10.359, 6.855], [10.895, 9.828, 7.302], [10.601, 2.0, 0.226], [5.5, 6.954, 7.101], [6.015, 10.111, 2.711], [4.36, 0.761, 0.713], [10.335, 9.346, 10.193], [3.354, 5.7, 5.762], [5.461, 1.884, 7.638], [4.34, 8.614, 4.693], [10.604, 7.719, 2.544], [8.115, 8.839, 3.919], [7.195, 0.881, 0.932], [10.411, 3.557, 5.266], [3.323, 3.599, 7.626], [6.274, 7.636, 2.34], [7.633, 8.962, 8.633], [3.765, 3.385, 4.12], [5.605, 4.15, 8.733], [7.997, 6.265, 6.356], [1.174, 4.888, 6.923], [6.063, 4.837, 2.353], [8.774, 3.707, 3.117], [10.117, 0.941, 8.489], [1.614, 7.933, 4.26], [4.235, 6.206, 0.695], [10.599, 4.554, 0.421], [8.416, 9.459, 1.321], [6.054, 3.056, 0.239], [8.44, 3.469, 7.464], [1.728, 3.333, 10.802], [3.617, 3.266, 1.399], [8.364, 0.507, 3.418], [3.414, 1.336, 5.635], [3.144, 6.345, 8.729], [8.866, 6.226, 1.235], [0.916, 6.739, 0.608], [6.325, 8.523, 10.886], [10.189, 7.379, 8.332], [6.289, 6.937, 4.61], [4.671, 8.677, 8.745]], "Si": [[4.552, 2.927, 8.431], [10.527, 0.294, 7.029], [0.131, 3.38, 10.636], [3.298, 0.042, 1.717], [6.423, 6.168, 6.041], [11.102, 8.072, 4.072]]}}, "structure_relaxed_by_dft": {"cubic_cell_side_angstrom": 11.056, "positions_angstrom": {"Al": [[4.44, 1.689, 4.141], [4.897, 0.701, 6.478], [10.545, 6.111, 1.528], [4.844, 8.62, 6.583], [10.422, 3.692, 3.5], [6.649, 8.988, 1.41], [2.88, 5.261, 7.293], [7.32, 3.897, 8.738], [4.634, 4.869, 4.436], [0.061, 8.775, 8.652], [9.4, 2.509, 8.505], [3.047, 2.141, 0.121], [9.205, 10.017, 2.935], [5.186, 3.369, 1.9], [5.808, 1.416, 10.864], [6.796, 0.615, 2.576], [6.098, 9.467, 9.382], [4.962, 6.4, 2.215], [3.117, 7.222, 4.838], [0.289, 1.254, 1.637], [2.994, 8.023, 8.403], [6.09, 8.735, 4.104]], "La": [[1.727, 2.995, 5.526], [8.689, 7.469, 10.17], [8.799, 0.036, 10.565], [8.596, 8.908, 6.328], [10.144, 5.38, 6.93], [5.277, 6.323, 9.715], [7.951, 2.233, 5.114], [8.239, 6.423, 3.552], [8.245, 3.724, 0.808], [0.992, 9.015, 0.713], [2.208, 5.077, 1.504], [2.298, 10.246, 5.397]], "O": [[7.698, 5.37, 9.623], [10.16, 7.12, 5.094], [5.882, 1.018, 5.075], [3.383, 0.481, 3.27], [5.763, 2.039, 2.895], [10.526, 10.772, 1.751], [0.745, 0.952, 6.25], [9.089, 0.4, 6.203], [1.692, 8.751, 9.25], [0.425, 2.418, 2.911], [10.546, 9.614, 4.229], [3.078, 9.528, 1.496], [6.025, 4.538, 5.602], [10.648, 3.602, 9.034], [6.39, 9.204, 5.875], [4.182, 2.164, 9.79], [0.104, 5.187, 2.931], [6.292, 0.067, 9.831], [2.937, 8.056, 6.636], [3.613, 6.205, 3.342], [1.963, 0.848, 0.997], [8.07, 2.53, 9.678], [4.159, 10.266, 6.871], [10.916, 9.797, 7.231], [10.5, 2.001, 0.19], [5.543, 6.888, 7.149], [5.976, 10.098, 2.656], [4.374, 0.8, 0.752], [10.305, 9.315, 10.126], [3.54, 5.662, 5.687], [5.488, 1.84, 7.613], [4.291, 8.587, 4.666], [10.491, 7.715, 2.539], [8.019, 8.763, 3.891], [7.249, 1.071, 0.931], [10.372, 3.543, 5.248], [3.314, 3.549, 7.593], [6.172, 7.612, 2.359], [7.673, 9.055, 8.666], [3.787, 3.363, 4.111], [5.597, 4.135, 8.668], [7.99, 6.273, 6.25], [1.26, 4.943, 6.777], [5.695, 4.843, 2.742], [8.69, 3.714, 3.122], [10.155, 0.956, 8.451], [1.568, 7.961, 4.288], [4.217, 6.112, 0.676], [10.641, 4.535, 0.437], [8.344, 9.434, 1.29], [6.016, 3.201, 0.357], [8.415, 3.456, 7.368], [1.737, 3.237, 10.646], [3.536, 3.231, 1.403], [8.33, 0.499, 3.41], [3.419, 1.307, 5.65], [3.152, 6.274, 8.694], [8.778, 6.121, 1.245], [0.834, 6.771, 0.584], [6.307, 8.408, 10.831], [10.154, 7.36, 8.267], [6.11, 6.812, 4.602], [4.661, 8.613, 8.738]], "Si": [[4.564, 2.9, 8.375], [10.511, 0.314, 6.972], [0.142, 3.357, 10.543], [3.319, 0.021, 1.724], [6.399, 6.08, 6.044], [11.012, 8.049, 4.068]]}}, "run_times": ["melt and quench on the learned potential PET-MAD-S 1.6, 6 runs (98 to 103 atoms): 4,817 to 7,518 s each on 4 vCPUs (AMD EPYC, Intel Xeon).", "r²SCAN+rVV10 relaxation in VASP, 6 runs (98 to 103 atoms): 272 to 1,477 s each on 16 vCPUs (AMD EPYC, Intel Xeon).", "r²SCAN response to a field in VASP, 4 runs (98 to 103 atoms): 1,486 to 3,408 s each on 16 vCPUs (AMD EPYC, Intel Xeon).", "r²SCAN+rVV10 force constants in VASP, 4 runs (98 to 103 atoms): 542 to 1,294 s each on 16 vCPUs (AMD EPYC, Intel Xeon).", "r²SCAN+rVV10 elastic constants in VASP, 6 runs (98 to 103 atoms): 867 to 1,779 s each on 16 vCPUs (AMD EPYC, Intel Xeon).", "HSE06 levels in VASP, 4 runs (98 to 103 atoms): 210 to 296 s each on 16 vCPUs (AMD EPYC, Intel Xeon).", "r²SCAN optical spectrum in VASP, 4 runs (98 to 103 atoms): 618 to 1,117 s each on 16 vCPUs (AMD EPYC)."]}